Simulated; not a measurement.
{"formula": "TlMnRuO6", "space_group": "P312", "property": "orbital make-up of the electronic states", "method": {"name": "r²SCAN, with Löwdin's projections of the states", "program": "our DFT code", "known_error": "In our tests on 61 crystals, our DFT code and VASP agreed within 0.05 eV on a centre and 1 point on a share nine times in ten, but another choice of orbitals often changes a share by 10 to 60% of itself, and typically moves a centre by 0.1 eV, or by 0.3 for an early metal's d and 0.7 for a metal's p."}, "notes": ["Our DFT code projects the states on free atoms' orbitals, made orthogonal by Löwdin's method, and our own script averages over energy, so counts and shares are approximate.", "A shell's centre is the mean energy of the middle 80% of its filled states, over all its element's atoms, and its marks are the means around their 10% and 90% points. Its count includes its share of the bonds, so a formally empty shell has one too.", "What a shell has below the lowest energy that is counted, as in the 2s bands of N, O and F, is left out, so its count can be short.", "Energies are from the valence-band top, and states are counted down to −12 eV, or −17 for Tl 6s. A shell may have gaps between its marks, so its centre is a mean and needn't be a level. Weight in a distant band can pull a mark far out, and the centre too.", "The shares of the highest filled and the lowest empty state are means over any states that are degenerate with them. Those within 0.3 eV can differ, since a flatter band nearby can outweigh that state.", "The rest of the states lies in shells that aren't named, such as most elements' outer s, or in no orbital, as between the atoms. Most metals' empty p shells aren't projected on, so their neighbours' counts and shares take in part of that weight.", "These states are calculated without spin–orbit coupling, which would split Tl 6p.", "The remaining notes are on the crystal's structure and ground state.", "The magnetic orders were compared without spin–orbit coupling, which is strong on Ru, and can change which is lowest.", "r²SCAN can choose the wrong magnetic order, or give one to a crystal that really has none."], "caution": "The crystal's structure or ground state is in some doubt; see the notes after the results.", "structure": {"cell": {"a": 5.04, "c": 4.729}, "sites": [["Tl", "1a", 0, 0, 0], ["Mn", "1d", "1/3", "2/3", 0.5], ["Ru", "1f", "2/3", "1/3", 0.5], ["O", "6l", 0.0074, 0.3721, 0.2786]], "relaxed_in": "r²SCAN", "starting_structure": "a calculated one from the Alexandria database"}, "values": {"filled_shells": {"Tl 6s": {"electrons_per_atom": 0.8, "centre_eV": -5.83, "lower_mark_eV": -7.4, "upper_mark_eV": -1.7}, "Tl 6p": {"electrons_per_atom": 0.6, "centre_eV": -4.16, "lower_mark_eV": -6.3, "upper_mark_eV": -1.3}, "Mn 3d": {"electrons_per_atom": 4.8, "centre_eV": -3.47, "lower_mark_eV": -5.9, "upper_mark_eV": -0.9}, "Ru 4d": {"electrons_per_atom": 5.5, "centre_eV": -4.13, "lower_mark_eV": -6.5, "upper_mark_eV": -0.3}, "O 2p": {"electrons_per_atom": 4.8, "centre_eV": -3.27, "lower_mark_eV": -6.2, "upper_mark_eV": -0.9}}, "shares_within_0.3_eV_of_the_valence_band_top_percent": {"O 2p": 57, "Ru 4d": 34, "Mn 3d": 5, "Tl 6p": 1, "Tl 6s": 1, "the rest": 3}, "shares_within_0.3_eV_of_the_conduction_band_bottom_percent": {"Ru 4d": 49, "O 2p": 28, "Tl 6s": 9, "Mn 3d": 9, "Tl 6p": 1, "the rest": 5}, "shares_of_the_highest_filled_state_percent": {"O 2p": 59, "Ru 4d": 32, "Mn 3d": 4, "Tl 6p": 1, "the rest": 3}, "shares_of_the_lowest_empty_state_percent": {"Ru 4d": 43, "O 2p": 24, "Tl 6s": 16, "Mn 3d": 9, "Tl 6p": 1, "the rest": 7}}, "ground_state": {"method": "r²SCAN", "program": "our DFT code", "energy_above_hull_meV_per_atom": 0, "magnetic_order": "antiferromagnetic"}, "notes_on_the_results": {"notes": ["The remaining notes are on the crystal's structure and ground state.", "In its magnetic order, a distortion shifts atoms by up to 0.01 Å, which is averaged out in the structure that is given.", "Without a U, the gap in r²SCAN of a compound with moments on an open d shell can be several times too narrow."]}, "run_times": {"this_property": ["Our DFT code, r²SCAN single point with density of states (18 atoms, 175 k-points, 1,053-point k-mesh for the density of states, spin-polarised): 47 s on 16 vCPUs (AMD EPYC)."]}}